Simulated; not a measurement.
{"formula": "CuAlS2", "space_group": "P-4m2", "property": "point defect", "of": {"defect": "Cu vacancy"}, "method": {"name": "HSE06 supercell at one k-point, with the atoms held where r²SCAN left them after a search in PBEsol, and corrected for its size", "program": "VASP 6.6.1, with our DFT code for the band gap and the permittivities, and pydefect 0.10.1 for the correction"}, "notes": ["Charges from +1 to −1 were calculated, in a supercell of 48 atoms whose images lie 9.9 Å apart. There, at one mean-value k-point, away from Γ, VASP relaxed six defect structures with PBEsol, and then, with r²SCAN, the best at each charge that the defect held. A relaxation stops, often at its first step in the second functional, once it is predicted to gain under 4 meV more in the first or 8 meV in the second, and that gain is counted. One that runs out of steps may have up to 50 meV left. The size correction (after Kumagai and Oba) uses a static permittivity of 7.7 to 8.2 by axis.", "The remaining notes are on the crystal's structure and ground state.", "r²SCAN puts Cu's and Ag's filled d levels too high, so such a compound's gap is typically 0.6 to 1.1 eV too narrow, and can close."], "caution": "Some of these results are doubtful; see the notes after them.", "structure": {"cell": {"a": 3.709, "c": 5.326}, "sites": [["Cu", "1a", 0, 0, 0], ["Al", "1c", 0.5, 0.5, 0.5], ["S", "2g", 0, 0.5, 0.2529]], "relaxed_in": "r²SCAN", "starting_structure": "a calculated one from the Open Quantum Materials Database"}, "values": {"host_band_gap_eV": 2.76, "stable_charges": [0, -1], "transition_levels": [{"charges": "0/-1", "above_valence_band_eV": 0.23, "below_conduction_band_eV": 2.53, "kind": "shallow acceptor"}]}, "ground_state": {"method": "r²SCAN", "program": "our DFT code", "energy_above_hull_meV_per_atom": 13, "magnetic_order": "none"}, "notes_on_the_results": {"notes": ["VASP then ran HSE06 on two of the defect's structures and on the perfect cell, with the atoms held. Those are the states that were stable in r²SCAN or might become so, and the hybrid hasn't tested any other charge. The valence-band top is the perfect cell's highest level, moved by r²SCAN's step from its k-point to the true top, and the gap of 2.8 eV is HSE06's by our DFT code.", "As the Fermi level rises through the gap, the defect's charge goes from 0 to −1. (0/−1) is shallow: no deeper state of its hole was found, and a hydrogen-like model with a calculated band mass of 1.1 free-electron masses binds it by roughly 0.23 eV. No positive state was found to be stable in the gap.", "Counting from the valence-band top, the study from r²SCAN's energies, in the same gap, has (0/−1) shallow, about 0.23 eV from the valence-band top by a hydrogen-like model.", "At a charge of −1, its 4 nearest S (at first 2.29 Å away) move about 0.05 Å inwards.", "In HSE06 some of the charge is in a band at a charge of 0, so that state is left out.", "These further numbers aren't settled. A state at a charge of 0 isn't counted, since some of the charge is in a band. If it is counted, then by HSE06's own states, at 0 and −1, (0/−1) lies 0.13 eV above the valence-band top. The energy of so spread a hole depends on the cell. At its one k-point, the perfect crystal's highest filled level lies 0.24 eV below the valence-band top, and the hole gains up to 0.15 eV by exchange with itself.", "A shallow level's depth isn't the hybrid's own, since the model takes its mass and permittivity from the study in r²SCAN. HSE06 often makes so wide a gap too narrow, by a few tenths of an eV or, in the widest, by over 2 eV, so levels may lie further from one edge or both than is given, and one just inside the true gap may be missed.", "The remaining notes are on the crystal's structure and ground state.", "The crystal lies 13 meV per atom above another structure of this formula, a measured one (COD 9009930) in space group I-42d."], "on_the_method": {"known_error": "This sort of defect wasn't checked systematically, but donors' levels deeper than 0.1 eV were 0.3 eV from measured ones on average, and anion vacancies' 0.5 eV."}}, "run_times": {"this_property": ["Our DFT code, r²SCAN single point (4 atoms, 108 k-points): 5 s on 4 vCPUs (AMD EPYC).", "Our DFT code, HSE06 single point with band energies (4 atoms, 108 k-points, bands at 1 k-point): 11 s on 16 vCPUs (AMD EPYC).", "Our DFT code, r²SCAN single point with band energies (4 atoms, 256 k-points, bands at 4 k-points): 6 s on 4 vCPUs (AMD EPYC).", "Our DFT code, r²SCAN DFPT Γ-point phonons, permittivity and Born charges with their ground state (4 atoms, 192 k-points, further k-points of its own for the field's response): 41 s on 4 vCPUs (AMD EPYC).", "pydefect, finite-size charge corrections, 9 runs: 2 s each on 4 vCPUs, summing to 18 s.", "Its runs, timed or not, include those on the perfect crystal, and the semilocal search for the defect's structures."]}}